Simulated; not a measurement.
{"formula": "Sr3AcMn2O8", "space_group": "Amm2", "property": "magnetic ground state among collinear orders", "method": {"name": "r²SCAN+U (U = 1.7 eV on Mn)", "program": "dft", "known_error": "On oxides and halides with a U in our tests, it told rightly whether a magnet has a net moment or is an antiferromagnet in 158 of 184, missed measured ordered moments by 0.3 μB on average, and gave an order to 10 of 11 that really have none."}, "notes": ["The moments are spins alone, and a site's is that within a sphere whose radius is about 0.4 of its atom's shortest bond.", "A label such as Mn1 counts that element's sites, in the structure's order.", "The values with spin–orbit coupling rest on a further run, with no atom moved and the spins started along c. All the others leave it out.", "The polarisation is averaged over about 0.1 eV."], "caution": "Some of these results are doubtful; see the notes after them.", "structure": {"cell": {"a": 5.505, "b": 5.51, "c": 12.492}, "sites": [["Sr", "2a", 0, 0, 0], ["Sr", "2a", 0, 0, 0.281], ["Sr", "2b", 0.5, 0, 0.497], ["Mn", "2a", 0, 0, 0.6355], ["Mn", "2b", 0.5, 0, 0.1371], ["Ac", "2b", 0.5, 0, 0.7817], ["O", "2a", 0, 0, 0.4813], ["O", "2a", 0, 0, 0.7977], ["O", "2b", 0.5, 0, 0.2971], ["O", "2b", 0.5, 0, 0.9798], ["O", "8f", 0.2524, 0.2488, 0.6398]], "relaxed_in": "r²SCAN+U (U = 1.7 eV on Mn)", "starting_structure": "a guess, made by putting other elements into another crystal's structure, and relaxing or resizing it with learned potentials"}, "values": {"magnetic_order": "ferromagnetic", "kind_of_order_is_decided_in_this_method": false, "net_moment_μB_per_formula_unit": 7.0, "magnetisation_T": 0.43, "site_moments_μB": {"Mn1": 3.1, "Mn2": 3.1, "O3": -0.03, "O4": -0.03}, "spin_polarisation_at_fermi_level_percent": 100, "whole_band_gap_of_the_insulating_spin_eV": 3.39, "with_spin_orbit": {"sizes_of_spin_moments_μB": {"Mn": 3.1}, "net_spin_moment_μB_per_formula_unit": 7.0}, "without_it_on_the_same_k_points": {"sizes_of_spin_moments_μB": {"Mn": 3.1}, "net_spin_moment_μB_per_formula_unit": 7.0}, "list_of_orders": [{"order": "parallel spins", "energy_meV_per_magnetic_atom": 0}, {"order": "spins opposed in none of the Mn1–Mn2 pairs at 3.89 Å and all at 6.81 Å", "energy_meV_per_magnetic_atom": 1.5}, {"order": "spins opposed in 1/4 of the Mn1–Mn2 pairs at 3.89 Å and 1/4 at 6.81 Å", "energy_meV_per_magnetic_atom": 84}, {"order": "spins opposed in half of the Mn1–Mn2 pairs at 3.89 Å and half at 6.81 Å", "energy_meV_per_magnetic_atom": 128}, {"order": "spins opposed in all of the Mn1–Mn2 pairs at 3.89 Å and all at 6.81 Å", "energy_meV_per_magnetic_atom": 314}]}, "ground_state": {"method": "r²SCAN+U", "program": "dft", "energy_above_hull_meV_per_atom": 0}, "notes_on_the_results": {"notes": ["By their coarse meshes of k-points, the list's energies can be several meV off.", "The magnetic order is undecided, since the lowest states are too close to rank with confidence. One of them has opposed spins and no net moment, and the values are for another. The pairs that O bridges at over 140° are Mn–O–Mn at 3.89 Å (177°).", "This is the lowest state found from ten collinear starts. The list's distances and energies, per Mn, are from rougher runs with fewer k-points, on the structure relaxed from parallel spins. With the full k-points, and relaxed only where that promised a gain, the best other state lies 1.3 meV per Mn higher. The list leaves out further states, from +132 up.", "The electrons with a U may settle in several states, and this is the lowest that a search found in this cell.", "It is a half-metal, with its gap in the minority spin.", "The crystal comes out as a metal with its U, which suits insulators: a U favours moments, and an order of charges or orbitals that would open a gap can be missed."]}}